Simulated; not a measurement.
{"formula": "NiPdSn", "space_group": "P2_1/m", "property": "electric field gradients and quadrupole couplings", "method": {"name": "r²SCAN", "program": "our DFT code", "known_error": "In our tests on 74 crystals, 83 quadrupole couplings of various elements lay typically 10% from the measured ones, and within 25% four times in five, though small ones can be far off."}, "notes": ["The gradients are for atoms at rest. Vzz is the tensor's principal value of largest size. A coupling is the size of eQVzz/h, for the isotope's tabulated quadrupole moment Q (Stone, IAEA, INDC(NDS)-0833, 2021).", "Spin–orbit coupling is left out, which can move the gradients at and beside Sn. In our tests it moved some heavy elements' by next to nothing, and Bi's in Bi₂Se₃ by over half.", "The gradient at Pd is what is left of large parts that cancel. In our repeats of gradients over 0.3 × 10²¹ V/m² that passed our other checks, our DFT code's and VASP's sizes differed by over a quarter at 3 of 36 sites of Pd and 12 of 55 of Pt.", "The gradient at Ni is less sure than the known error says. In our repeats of gradients over 0.3 × 10²¹ V/m² that passed our other checks, our DFT code's and VASP's sizes differed by over a quarter at 17 of 48 sites of Ni and 12 of 44 of Ir, against 4% of all others."], "caution": "Some of these results are doubtful; see the notes after them.", "values": {"sites": {"Ni": {"Vzz_1e21_V_per_m2": 0.81, "asymmetry": 0.6, "Vzz_axis": "towards a neighbouring Sn", "isotope": "61Ni", "quadrupole_coupling_size_MHz": 3.16, "highest_NQR_line_MHz": 1.67}, "Pd": {"Vzz_1e21_V_per_m2": -6.76, "asymmetry": 0.36, "isotope": "105Pd", "quadrupole_coupling_size_MHz": 108, "highest_NQR_line_MHz": 31.6}, "Sn": {"Vzz_1e21_V_per_m2": -6.54, "asymmetry": 0.4}}}, "structure": {"cell": {"a": 3.928, "b": 3.776, "c": 6.395, "beta": 98.93}, "sites": [["Ni", "2e", 0.2495, 0.25, 0.4951], ["Pd", "2e", 0.833, 0.25, 0.8342], ["Sn", "2e", 0.6821, 0.25, 0.2327]], "relaxed_in": "r²SCAN", "starting_structure": "a calculated one from the Alexandria database"}, "ground_state": {"method": "r²SCAN", "program": "our DFT code", "energy_above_hull_meV_per_atom": 51, "magnetic_order": "none"}, "notes_on_the_results": {"notes": ["By Löwdin's projections, Ni's d orbitals hold 8.95 electrons, and dxy + dx²−y² − (dxz + dyz)/2 − dz² is +0.01, with z along the axis of Vzz. These counts move charge from anions to cations, so they compare only between sites with like neighbours, and to about 0.03 electron. A positive imbalance makes Vzz more positive, but uneven p orbitals, which aren't counted, often outweigh it.", "At Pd and Sn, a coarser mesh of k-points may change the gradient by up to a quarter, or by 0.04 × 10²¹ V/m² where it is small."]}, "run_times": {"this_property": ["Our DFT code, r²SCAN single point with electric field gradients, 2 runs (6 atoms): 19 s (2,016 k-points) and 32 s (4,158 k-points) on 16 vCPUs (AMD EPYC).", "Our DFT code, r²SCAN single point (6 atoms, 968 k-points): 51 s on 4 vCPUs (AMD EPYC).", "Together these used 17 vCPU-minutes."]}}